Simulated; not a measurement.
{"material": "amorphous Zr₀.₈Ga₀.₂O₁.₉ on monolayer MoS₂", "family": "amorphous insulators on monolayer channels", "design": {"channel": "MoS2", "host": "Zr", "guest": "Ga", "share": 0.2, "nitrogen": 0}, "what": "one cell of amorphous Zr₀.₈Ga₀.₂O₁.₉", "formula": "Ga8Zr32O76", "method": "Quenched from the melt with the learned potential PET-MAD, which also gave the vibrations, and relaxed with its cell in r²SCAN (our DFT code). The gap with vibrations is from one snapshot, so its difference from the gap at rest is noisy. A gap is at Γ. It passes over one filled level for every 20 anions, and up to as many empty ones that are spread over fewer than ten atoms. The optical permittivity is from r²SCAN in VASP.", "check_against_measurements": {"summary": "This method failed its check, against 20 barriers for holes by photoemission on MoS₂ and WS₂ of one or more layers. A change of insulator was 1.31 eV off (root mean square), where 0.5 was allowed and predicting no change gives 1.28. The values were 1.0 eV off, and the worst, one each of TiO₂ and ZnO, 2.5 eV. Three changes of channel on silica were 0.95 eV off, against 0.57. Six conduction edges by internal photoemission were from 0.4 eV too low to 1.4 eV too high. These figures are from before hydrogen was tethered to the anions in the melt. The channel's gap, which the barrier for electrons subtracts, is unchecked, as are the density, the permittivity and the bonds.", "properties": {}}, "caveats": ["By our own rule, a cell is partly crystallised if its cations' strongest Bragg peak is over half a perfect crystal's. Glassy ones have 0.15 to 0.4 of it, and some lie between.", "The hybrid's gaps of these glasses can miss those of real films by about 2 eV either way. Silica's is 9.9 eV against a measured 8.9 (Afanas'ev and Stesmans, 2000)."], "quench_ps": 14.1, "partly_crystallised": false, "density_g_cm3": 5.127, "optical_permittivity_zz": 4.238, "gap_ev": {"r2scan": 4.262, "hse06": 5.354, "dielectric_dependent_pbe0": 5.986, "dielectric_dependent_pbe0_with_vibrations": 5.685}, "cations": {"Ga": {"anions_around": 4.625, "median_bond_angstrom": 1.88}, "Zr": {"anions_around": 6.625, "median_bond_angstrom": 2.133}}, "largest_force_left_ev_angstrom": 0.048, "structure_from_learned_potential": {"lattice_angstrom": [[11.586, 0.0, 0.0], [0.0, 11.586, 0.0], [0.0, 0.0, 11.586]], "sites_fractional": [["Ga", 0.9494, 0.0053, 0.4257], ["O", 0.3026, 0.0588, 0.8757], ["O", 0.3368, 0.2772, 0.0081], ["O", 0.6541, 0.2736, 0.2007], ["O", 0.7869, 0.741, 0.8495], ["O", 0.6718, 0.0469, 0.2046], ["Zr", 0.9065, 0.6324, 0.1649], ["Ga", 0.8632, 0.8452, 0.9569], ["O", 0.3471, 0.7427, 0.5748], ["Zr", 0.0378, 0.0526, 0.1314], ["O", 0.025, 0.8021, 0.9868], ["O", 0.6901, 0.8886, 0.995], ["Zr", 0.3587, 0.1093, 0.706], ["Zr", 0.7582, 0.8933, 0.1671], ["O", 0.7043, 0.1755, 0.4117], ["O", 0.7673, 0.0602, 0.6634], ["O", 0.3866, 0.9003, 0.1689], ["Zr", 0.8112, 0.1834, 0.2423], ["O", 0.5113, 0.4393, 0.7299], ["O", 0.8422, 0.9112, 0.4968], ["Zr", 0.5079, 0.9858, 0.2608], ["Ga", 0.8561, 0.3646, 0.7267], ["O", 0.8903, 0.9532, 0.8362], ["O", 0.8879, 0.9744, 0.0631], ["Ga", 0.8598, 0.6012, 0.8676], ["Zr", 0.1081, 0.7678, 0.8322], ["O", 0.2568, 0.7112, 0.7731], ["O", 0.2117, 0.1219, 0.1016], ["O", 0.3013, 0.5018, 0.8146], ["O", 0.4861, 0.3394, 0.5023], ["O", 0.8921, 0.2462, 0.8157], ["O", 0.9266, 0.5515, 0.0007], ["O", 0.9454, 0.1397, 0.5178], ["O", 0.4106, 0.6694, 0.3225], ["Zr", 0.1331, 0.1286, 0.5712], ["Zr", 0.3573, 0.5177, 0.2031], ["O", 0.0731, 0.6666, 0.2161], ["O", 0.0502, 0.8522, 0.6903], ["O", 0.8963, 0.0263, 0.2782], ["Zr", 0.184, 0.8341, 0.5648], ["Zr", 0.1612, 0.7816, 0.1114], ["O", 0.3238, 0.2728, 0.7855], ["Zr", 0.3318, 0.2237, 0.1775], ["O", 0.4738, 0.7748, 0.0041], ["O", 0.5695, 0.3176, 0.9566], ["O", 0.992, 0.4577, 0.1751], ["Zr", 0.1725, 0.3708, 0.7118], ["Ga", 0.4673, 0.7446, 0.1691], ["O", 0.7488, 0.3114, 0.6161], ["O", 0.6641, 0.8783, 0.7239], ["Ga", 0.6294, 0.0371, 0.7574], ["Zr", 0.3827, 0.5941, 0.6812], ["Zr", 0.8669, 0.1161, 0.9117], ["Zr", 0.8043, 0.7491, 0.4381], ["O", 0.3902, 0.5048, 0.0181], ["Zr", 0.848, 0.4653, 0.3936], ["O", 0.6485, 0.4386, 0.3904], ["O", 0.5022, 0.9437, 0.8559], ["Zr", 0.8372, 0.8902, 0.6829], ["Zr", 0.9514, 0.5898, 0.6206], ["Zr", 0.1994, 0.191, 0.9266], ["O", 0.9969, 0.6404, 0.7862], ["Zr", 0.3063, 0.3391, 0.4657], ["O", 0.0266, 0.4537, 0.4133], ["O", 0.1382, 0.1843, 0.7345], ["O", 0.2879, 0.4573, 0.5984], ["O", 0.1217, 0.9204, 0.1938], ["O", 0.2238, 0.2531, 0.3224], ["O", 0.5331, 0.5847, 0.1737], ["O", 0.3115, 0.68, 0.1287], ["O", 0.7817, 0.5559, 0.2566], ["O", 0.0419, 0.1131, 0.9632], ["O", 0.5205, 0.594, 0.5629], ["O", 0.9361, 0.6374, 0.4224], ["O", 0.144, 0.3039, 0.5423], ["O", 0.4819, 0.6663, 0.8147], ["Zr", 0.0924, 0.4729, 0.0235], ["O", 0.2502, 0.986, 0.6357], ["O", 0.8797, 0.308, 0.3403], ["Zr", 0.5687, 0.2748, 0.3523], ["Zr", 0.1231, 0.6208, 0.3918], ["O", 0.0034, 0.2062, 0.2023], ["O", 0.815, 0.7393, 0.0741], ["O", 0.8396, 0.7282, 0.6152], ["O", 0.6852, 0.106, 0.8918], ["O", 0.4699, 0.0939, 0.0811], ["O", 0.4269, 0.367, 0.2608], ["O", 0.1617, 0.6221, 0.9762], ["O", 0.7926, 0.5018, 0.7691], ["O", 0.2458, 0.4966, 0.3532], ["O", 0.8064, 0.1911, 0.0634], ["O", 0.7925, 0.5186, 0.5451], ["O", 0.4479, 0.15, 0.3034], ["O", 0.121, 0.3571, 0.8977], ["Zr", 0.6235, 0.1851, 0.0397], ["Zr", 0.0742, 0.3466, 0.2821], ["O", 0.0029, 0.4268, 0.6801], ["O", 0.5997, 0.8306, 0.2139], ["O", 0.0962, 0.9764, 0.4759], ["O", 0.1073, 0.6508, 0.5686], ["Zr", 0.4254, 0.3839, 0.8882], ["O", 0.3106, 0.179, 0.5488], ["Zr", 0.6047, 0.7969, 0.875], ["Zr", 0.3922, 0.9522, 0.9891], ["Zr", 0.6098, 0.443, 0.5906], ["Ga", 0.6257, 0.5696, 0.2969], ["O", 0.2055, 0.4038, 0.1473], ["O", 0.5211, 0.1143, 0.6792], ["O", 0.2529, 0.8346, 0.9629], ["O", 0.6443, 0.6931, 0.4028], ["Ga", 0.7877, 0.1701, 0.5516], ["O", 0.1886, 0.7758, 0.4026], ["O", 0.8526, 0.7909, 0.2783], ["Zr", 0.3416, 0.6565, 0.937], ["Zr", 0.4741, 0.745, 0.4556], ["O", 0.4914, 0.9102, 0.4139]]}, "structure_after_r2scan": {"lattice_angstrom": [[11.125, -0.305, -0.383], [-0.305, 11.857, 0.196], [-0.383, 0.196, 11.547]], "sites_fractional": [["Ga", 0.937, 0.9732, 0.4042], ["O", 0.2898, 0.0543, 0.8639], ["O", 0.344, 0.2662, 0.0108], ["O", 0.6609, 0.2749, 0.1964], ["O", 0.7471, 0.7055, 0.8776], ["O", 0.6702, 0.0521, 0.1996], ["Zr", 0.9274, 0.6257, 0.1448], ["Ga", 0.846, 0.8203, 0.9724], ["O", 0.3702, 0.7741, 0.5998], ["Zr", 0.0249, 0.0661, 0.1235], ["O", 0.0093, 0.7514, 0.0296], ["O", 0.682, 0.8764, 0.9858], ["Zr", 0.3667, 0.1089, 0.7051], ["Zr", 0.7621, 0.9032, 0.171], ["O", 0.7058, 0.1759, 0.4132], ["O", 0.8006, 0.0836, 0.6978], ["O", 0.3617, 0.8863, 0.1619], ["Zr", 0.8203, 0.1946, 0.2389], ["O", 0.5109, 0.4273, 0.7431], ["O", 0.832, 0.9115, 0.5096], ["Zr", 0.4992, 0.9876, 0.2481], ["Ga", 0.8701, 0.3873, 0.707], ["O", 0.9345, 0.8802, 0.8453], ["O", 0.8865, 0.9603, 0.0535], ["Ga", 0.8249, 0.5799, 0.8552], ["Zr", 0.0852, 0.7683, 0.8599], ["O", 0.2385, 0.7103, 0.7977], ["O", 0.2031, 0.1202, 0.0937], ["O", 0.2891, 0.4931, 0.8068], ["O", 0.507, 0.3441, 0.5036], ["O", 0.8785, 0.2934, 0.832], ["O", 0.8953, 0.5244, 0.9933], ["O", 0.9449, 0.1188, 0.4998], ["O", 0.3657, 0.6298, 0.3496], ["Zr", 0.1284, 0.1305, 0.5488], ["Zr", 0.3489, 0.5138, 0.2077], ["O", 0.0875, 0.6755, 0.2368], ["O", 0.0572, 0.8128, 0.6784], ["O", 0.8978, 0.0427, 0.2614], ["Zr", 0.1887, 0.8434, 0.556], ["Zr", 0.1771, 0.8061, 0.1479], ["O", 0.3254, 0.2653, 0.7867], ["Zr", 0.3103, 0.2346, 0.1822], ["O", 0.4533, 0.7758, 0.9874], ["O", 0.5772, 0.3126, 0.9551], ["O", 1.0, 0.4631, 0.174], ["Zr", 0.1757, 0.363, 0.6986], ["Ga", 0.4687, 0.7468, 0.1487], ["O", 0.8, 0.3286, 0.5712], ["O", 0.6737, 0.8843, 0.7275], ["Ga", 0.6233, 0.0275, 0.7554], ["Zr", 0.353, 0.6057, 0.6776], ["Zr", 0.8543, 0.1417, 0.8839], ["Zr", 0.8198, 0.7383, 0.4505], ["O", 0.3962, 0.4943, 0.0241], ["Zr", 0.8499, 0.4513, 0.4173], ["O", 0.6627, 0.4448, 0.3705], ["O", 0.4823, 0.9402, 0.8277], ["Zr", 0.8482, 0.8877, 0.6842], ["Zr", 0.9977, 0.6313, 0.6286], ["Zr", 0.1971, 0.1845, 0.9157], ["O", 0.9739, 0.6353, 0.8028], ["Zr", 0.3189, 0.3409, 0.4615], ["O", 0.0231, 0.4985, 0.4034], ["O", 0.1216, 0.1848, 0.7124], ["O", 0.2998, 0.4465, 0.5929], ["O", 0.1061, 0.936, 0.2007], ["O", 0.216, 0.2398, 0.3289], ["O", 0.5274, 0.6022, 0.1913], ["O", 0.3106, 0.6707, 0.1238], ["O", 0.8187, 0.5956, 0.2967], ["O", 0.0253, 0.1139, 0.9443], ["O", 0.5032, 0.5989, 0.5751], ["O", 0.0091, 0.7228, 0.4695], ["O", 0.1316, 0.3066, 0.5152], ["O", 0.4701, 0.6512, 0.8188], ["Zr", 0.0671, 0.4415, 0.0108], ["O", 0.247, 0.9943, 0.6293], ["O", 0.9009, 0.3093, 0.3477], ["Zr", 0.5767, 0.2805, 0.349], ["Zr", 0.1644, 0.6244, 0.3964], ["O", 0.0052, 0.2259, 0.1858], ["O", 0.8008, 0.7379, 0.1142], ["O", 0.8309, 0.7331, 0.6332], ["O", 0.6716, 0.1018, 0.8897], ["O", 0.4753, 0.0611, 0.0602], ["O", 0.4216, 0.3686, 0.2781], ["O", 0.1477, 0.5835, 0.9767], ["O", 0.7563, 0.4877, 0.741], ["O", 0.2299, 0.4669, 0.3466], ["O", 0.8104, 0.1826, 0.0543], ["O", 0.8427, 0.5632, 0.5376], ["O", 0.4506, 0.1532, 0.28], ["O", 0.1247, 0.3407, 0.8874], ["Zr", 0.6207, 0.1755, 0.0383], ["Zr", 0.0765, 0.3564, 0.2977], ["O", 0.0205, 0.453, 0.6771], ["O", 0.5904, 0.8422, 0.2065], ["O", 0.0943, 0.9704, 0.4622], ["O", 0.1798, 0.6352, 0.5807], ["Zr", 0.4265, 0.3815, 0.8967], ["O", 0.3143, 0.1912, 0.5539], ["Zr", 0.5874, 0.7901, 0.8618], ["Zr", 0.3796, 0.9427, 0.9688], ["Zr", 0.5975, 0.4627, 0.6148], ["Ga", 0.6481, 0.5893, 0.3006], ["O", 0.2065, 0.3874, 0.1421], ["O", 0.5318, 0.1151, 0.6618], ["O", 0.2128, 0.8499, 0.9765], ["O", 0.6368, 0.6987, 0.411], ["Ga", 0.8049, 0.1694, 0.5511], ["O", 0.244, 0.7884, 0.4028], ["O", 0.8572, 0.8419, 0.3137], ["Zr", 0.3254, 0.6326, 0.9393], ["Zr", 0.4505, 0.749, 0.4525], ["O", 0.4855, 0.9075, 0.399]]}, "run_times": ["r²SCAN and HSE06 on the channel in our DFT code, 2 runs (3 to 12 atoms): 8 to 30 s each on 16 vCPUs (AMD EPYC, Intel Xeon).", "melt, quench and vibrations of the glass with PET-MAD, 6 runs (116 atoms): 1,118 to 2,377 s each on 4 vCPUs (AMD EPYC, Intel Xeon).", "r²SCAN relaxation of the glass in our DFT code, 6 runs (116 atoms): 289 to 874 s each on 16 vCPUs (AMD EPYC, Intel Xeon).", "levels of the glass in our DFT code, once with HSE06 and twice with dielectric-dependent PBE0, 6 runs (116 atoms): 383 to 644 s each on 16 vCPUs (AMD EPYC, Intel Xeon).", "melt and quench of the film with PET-MAD, 16 runs (128 atoms): 2,256 to 2,701 s each on 4 vCPUs (AMD EPYC).", "relaxation of the sheet on the film with PET-MAD and D3, 16 runs (164 atoms): 298 to 764 s each on 4 vCPUs (AMD EPYC).", "r²SCAN+rVV10 relaxation of the stack in our DFT code, 16 runs (164 atoms): 52 to 127 s each on 16 vCPUs (AMD EPYC)."]}